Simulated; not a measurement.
{"formula": "SmAuAs2", "space_group": "Cmce", "property": "band gap", "method": {"name": "HSE06, without phonons or spin–orbit coupling", "program": "our DFT code", "known_error": "In our tests HSE06 closed several narrow gaps, of up to 0.3 eV, and an optical one of 0.75 eV. A zero can also be false where the real crystal has a lower symmetry."}, "notes": ["The remaining notes are on the crystal's structure and ground state.", "Sm is calculated as trivalent, with its 4f electrons held in the core, so their moment and levels are left out. Its PAW file is pslibrary's, regenerated with an added f projector that was set by agreement with VASP.", "The ground state's values with spin–orbit coupling are our DFT code's without it, plus the changes that VASP finds in r²SCAN, since our DFT code can't add it with our PAW files that hold 4f electrons in the core."], "values": {"band_gap_eV": 0.0}, "structure": {"cell": {"a": 5.721, "b": 5.735, "c": 20.649}, "sites": [["Sm", "8f", 0, 0.2371, 0.1168], ["Au", "8e", 0.25, 0.4766, 0.25], ["As", "8d", 0.2791, 0, 0], ["As", "8f", 0, 0.2378, 0.3421]], "relaxed_in": "r²SCAN", "starting_structure": "a calculated one from the Materials Project"}, "ground_state": {"method": "r²SCAN", "program": "our DFT code", "energy_above_hull_meV_per_atom": 59, "band_gap_eV": 0.0, "band_gap_with_spin_orbit_eV": 0.0, "magnetic_order_without_4f_moments": "none"}, "run_times": {"this_property": ["Our DFT code, HSE06 single point with band energies (16 atoms, 50 k-points, bands at 9 k-points): 8.8 min on 16 vCPUs (AMD EPYC)."]}}